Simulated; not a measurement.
{"formula": "Tl6Ge2O7", "space_group": "P-3", "property": "band gap", "method": {"name": "HSE06, without phonons or spin–orbit coupling, but for the values that name the coupling", "program": "dft", "known_error": "In our tests on 150 semiconductors to which it gave 1 to 4 eV, HSE06 missed the measured gap by 0.3 eV on average, and was up to about 1 eV too narrow in ionic ones."}, "notes": ["The change that spin–orbit coupling makes to the gap is from HSE06 made self-consistent with it.", "HSE06's band edges weren't searched for again with the coupling, so its gap with that may really be narrower.", "In our tests on 16 gaps under 4 eV, HSE06 with the coupling was 0.2 eV narrower than measured on average, and it can be 1 eV narrower in an ionic crystal."], "caution": "The crystal's structure or ground state is in some doubt; see the notes after the results.", "structure": {"cell": {"a": 9.958, "c": 8.15}, "sites": [["Tl", "6g", 0.0426, 0.3542, 0.1204], ["Tl", "6g", 0.0397, 0.3602, 0.6323], ["Ge", "2d", "1/3", "2/3", 0.4043], ["Ge", "2d", "1/3", "2/3", 0.8424], ["O", "2d", "1/3", "2/3", 0.6232], ["O", "6g", 0.1393, 0.5438, 0.8943], ["O", "6g", 0.1396, 0.5424, 0.3513]], "relaxed_in": "r²SCAN", "starting_structure": "a calculated one from the Materials Cloud three-dimensional crystals database, as copied in the data set Massive Atomic Diversity"}, "values": {"band_gap_eV": 2.26, "gap_type": "indirect", "valence_top_at": "A", "conduction_bottom_at": "Γ", "least_direct_gap_eV": 2.31, "least_direct_gap_at": "Γ", "band_gap_with_spin_orbit_eV": 2.16, "least_direct_gap_with_spin_orbit_eV": 2.22}, "ground_state": {"method": "r²SCAN", "program": "dft", "energy_above_hull_meV_per_atom": 0, "band_gap_eV": 1.84, "band_gap_with_spin_orbit_eV": 1.74, "magnetic_order": "none"}, "notes_on_the_results": {"notes": ["The remaining notes are on the crystal's structure and ground state.", "The ground state's band edges weren't searched for again with spin–orbit coupling, so its gap with that may be too wide."]}, "run_times": {"this_property": ["HSE06 single point with band energies (30 atoms, 18 k-points, bands at 3 k-points): 45 s on 32 vCPUs (Intel Xeon).", "HSE06 single point with band energies (30 atoms, 9 k-points, bands at 2 k-points): 41 s on 16 vCPUs (Intel Xeon).", "HSE06+SOC single point with band energies (30 atoms, 9 k-points, bands at 2 k-points): 3.5 min on 32 vCPUs (AMD EPYC).", "Together these used 2.5 vCPU-hours."]}}